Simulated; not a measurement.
{"formula": "Mg6MnO8", "space_group": "Fm-3m", "property": "electric field gradients and quadrupole couplings", "method": {"name": "r²SCAN+U (U = 1.7 eV on Mn)", "program": "dft", "known_error": "In our tests on 74 crystals, none a known magnet or with a U, 83 quadrupole couplings lay typically 10% from the measured ones, but small ones can be far off, and in four salts with nearly degenerate d orbitals Fe's Mössbauer splittings were mostly 1.6 to 3 times too large."}, "notes": ["The gradients are for atoms at rest. Vzz is the tensor's principal value of largest size. A coupling is the size of eQVzz/h, for the isotope's tabulated quadrupole moment Q (Stone, IAEA, INDC(NDS)-0833, 2021). A site's number counts its element's sites in the structure's order.", "The gradients are those of the magnetic state, whose order, uneven filling of the orbitals or slight distortion can give a site a gradient or an asymmetry that the structure's symmetry forbids. Where it makes a site's atoms differ, the largest is given. An NQR line leaves out the hyperfine field of that order, which would split it.", "The remaining notes are on the crystal's structure and ground state.", "In our tests on oxides, the gap in r²SCAN with a U missed measured ones by 0.5 eV on average, and was about as often too wide as too narrow.", "r²SCAN+U can choose the wrong magnetic order, or give one to a crystal that really has none."], "values": {"sites": {"Mg": {"Vzz_1e21_V_per_m2": 0.63, "asymmetry": 0.33, "Vzz_axis": "along ⟨110⟩", "isotope": "25Mg", "quadrupole_coupling_size_MHz": 3.01, "highest_NQR_line_MHz": 0.886}, "Mn": {"Vzz_1e21_V_per_m2": 0.008, "asymmetry": 0.0, "isotope": "55Mn", "quadrupole_coupling_size_MHz": 0.062, "highest_NQR_line_MHz": 0.019}, "O1": {"Vzz_1e21_V_per_m2": 0.0}, "O2": {"Vzz_1e21_V_per_m2": 5.3, "asymmetry": 0.0, "isotope": "17O", "quadrupole_coupling_size_MHz": 3.28, "highest_NQR_line_MHz": 0.984}}}, "structure": {"cell": {"a": 8.367}, "sites": [["Mg", "24d", 0, 0.25, 0.25], ["Mn", "4a", 0, 0, 0], ["O", "8c", 0.25, 0.25, 0.25], ["O", "24e", 0.2287, 0, 0]], "relaxed_in": "r²SCAN+U (U = 1.7 eV on Mn)", "starting_structure": "a calculated one from the Open Quantum Materials Database"}, "ground_state": {"method": "r²SCAN+U", "program": "dft", "energy_above_hull_meV_per_atom": 0, "magnetic_order": "antiferromagnetic"}, "run_times": {"this_property": ["r²SCAN+U single point with electric field gradients (30 atoms, 256 k-points, spin-polarised): 21 s on 16 vCPUs (AMD EPYC)."]}}